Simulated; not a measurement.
{"material": "β-In₀.₂₅Ga₁.₇₅O₃/β-Al₁.₅In₀.₅O₃ on β-Al₁.₅In₀.₅O₃(001)", "family": "junctions of β-Ga₂O₃'s alloys", "design": {"substrate": "beta-Al1.5In0.5O3", "face": "001", "first": "beta-In0.25Ga1.75O3", "second": "beta-Al1.5In0.5O3"}, "junction": "β-In₀.₂₅Ga₁.₇₅O₃/β-Al₁.₅In₀.₅O₃ on β-Al₁.₅In₀.₅O₃(001)", "structure": "β-gallia", "substrate": "β-Al₁.₅In₀.₅O₃", "face": "(001)", "method": {"program": "dft", "version": "0.2.0 for most permittivities and relaxations of superlattices", "settings": "PAW at 520 eV. Each layer is relaxed in r²SCAN as a strained bulk crystal. Its band edges are those of a dielectric-dependent hybrid, which is PBE0 with its share of exact exchange set once to the inverse of the layer's electronic permittivity in r²SCAN. r²SCAN adds the shifts from a finer k-mesh and from spin–orbit coupling. The potentials at the atoms of an r²SCAN superlattice line up the two layers, whose middles are held while the interfaces relax, and the barriers are the mean of its two interfaces'."}, "check_against_measurements": {"summary": "The barrier for electrons was compared with 10 measured junctions of β-(Al,Ga)₂O₃ on β-Ga₂O₃ (Bhuiyan et al., 2020, 2021 and 2023; Wakabayashi et al., 2018), each a valence offset from photoemission plus measured gaps, with up to 52% Al, which was rounded to eighths. Its mean error was 0.07 eV in a value and 0.12 eV in a change between two junctions, but nine of the ten come from one laboratory and are uncertain by 0.15 to 0.2 eV, and four are on (100), which isn't offered here since its calculated value depends by up to 0.2 eV on where the alloy's cell is cut. The barrier for holes, on which the type of alignment rests, failed its check, and the face's effect, alloys with In or more Al, other substrates and the gaps are unchecked.", "properties": {"barrier for electrons": {"bar": "met", "least_change_taken_as_resolved": "0.2 eV"}}, "failed": {"barrier for holes": "an error in a change of 0.133 eV, against a bar of 0.06 and 0.125 for predicting no change"}}, "warnings": "An alloy is one small ordered cell, the interfaces are undoped, and the atoms don't vibrate. Whether a layer could be grown, or would relax its strain, separate or take another structure, is untested.", "definitions": "The barrier for electrons is the second layer's conduction edge less the first's, and that for holes is the first's valence edge less the second's. Of the four methods, the last is the result, and the only one that the check against measurements speaks of. The substrate only sets the lattice in the plane. Strain is positive under tension, against a lattice that in an alloy is interpolated linearly between calculated ones.", "barriers_from_the_first_layer_into_the_second_eV": {"r²SCAN": {"electrons": 0.884, "holes": -0.079}, "HSE06": {"electrons": 0.774, "holes": -0.042}, "dielectric-dependent hybrid": {"electrons": 0.946, "holes": 0.294}, "that hybrid with spin–orbit coupling": {"electrons": 0.947, "holes": 0.295}}, "calculated_alignment": "straddling (type I)", "layers": [{"material": "β-In₀.₂₅Ga₁.₇₅O₃", "is_an_ordered_model_of_an_alloy": true, "strains_along_the_cell_vectors_in_the_plane_percent": [-1.23, -1.65], "principal_strains_in_the_plane_percent": [-1.65, -1.23], "strain_along_the_growth_percent": 1.11, "mean_bonds_A": {"In–O": 2.132, "Ga–O": 1.998, "Ga–O in tetrahedra": 1.841}, "electronic_permittivity_r2scan": 3.8, "share_of_exact_exchange": 0.263, "orbitals_of_the_edges_r2scan": {"valence": {"O 2p": 0.981, "Ga 4p": 0.006, "Ga 3d": 0.006}, "conduction": {"O 2s": 0.312, "O 2p": 0.015, "In 5s": 0.109, "Ga 4s": 0.548, "Ga 4p": 0.015}}, "gap_eV": {"r²SCAN": 2.883, "HSE06": 4.015, "dielectric-dependent hybrid": 4.863, "that hybrid with spin–orbit coupling": 4.863}, "structure_before_relaxing_A": {"symbols": ["O", "O", "O", "O", "O", "O", "O", "O", "O", "O", "O", "O", "In", "Ga", "Ga", "Ga", "Ga", "Ga", "Ga", "Ga"], "cell": [[12.283, 0.0, 0.0], [0.0, 3.035, 0.0], [-1.362531, 0.0, 5.753146]], "positions": [[1.876817, 0.0, 0.632846], [8.018317, 1.5175, 0.632846], [5.742198, 0.0, 1.478559], [11.883698, 1.5175, 1.478559], [9.562615, 0.0, 2.514125], [3.421115, 1.5175, 2.514125], [1.357854, 0.0, 3.239021], [7.499354, 1.5175, 3.239021], [5.178272, 0.0, 4.274587], [-0.963228, 1.5175, 4.274587], [9.043653, 0.0, 5.1203], [2.902153, 1.5175, 5.1203], [7.678945, 0.0, 1.806488], [1.537445, 1.5175, 1.806488], [3.241524, 0.0, 3.946658], [9.383024, 1.5175, 3.946658], [10.898211, 0.0, 1.179395], [4.756711, 1.5175, 1.179395], [0.022258, 0.0, 4.573751], [6.163758, 1.5175, 4.573751]]}, "structure_after_relaxing_A": {"symbols": ["O", "O", "O", "O", "O", "O", "O", "O", "O", "O", "O", "O", "In", "Ga", "Ga", "Ga", "Ga", "Ga", "Ga", "Ga"], "cell": [[12.283, 0.0, 0.0], [0.0, 3.035, 0.0], [-1.347185, 0.0, 5.766511]], "positions": [[1.916302, 0.0, 0.653746], [8.099671, 1.5175, 0.490611], [5.572478, -0.0, 1.371364], [11.918646, 1.5175, 1.48999], [9.688307, 0.0, 2.613855], [3.381774, 1.5175, 2.508392], [1.348567, 0.0, 3.234276], [7.546398, 1.5175, 3.373705], [5.143559, -0.0, 4.231565], [-0.884048, 1.5175, 4.351569], [9.162237, 0.0, 5.190681], [2.852678, 1.5175, 5.059052], [7.637979, -0.0, 1.835595], [1.509802, 1.5175, 1.832209], [3.231525, 0.0, 3.897451], [9.49328, 1.5175, 4.034659], [10.928731, 0.0, 1.216729], [4.583097, 1.5175, 1.085119], [0.100676, 0.0, 4.632752], [6.126484, 1.5175, 4.561789]]}}, {"material": "β-Al₁.₅In₀.₅O₃", "is_an_ordered_model_of_an_alloy": true, "strains_along_the_cell_vectors_in_the_plane_percent": [0.0, 0.0], "principal_strains_in_the_plane_percent": [0.0, 0.0], "strain_along_the_growth_percent": 0.66, "mean_bonds_A": {"In–O": 2.14, "Al–O": 1.969, "Al–O in tetrahedra": 1.774}, "electronic_permittivity_r2scan": 3.22, "share_of_exact_exchange": 0.311, "orbitals_of_the_edges_r2scan": {"valence": {"O 2p": 0.969, "Al 3p": 0.02}, "conduction": {"O 2s": 0.282, "O 2p": 0.093, "In 5s": 0.324, "In 5p": 0.02, "Al 3s": 0.274, "Al 3p": 0.008}}, "gap_eV": {"r²SCAN": 3.688, "HSE06": 4.748, "dielectric-dependent hybrid": 6.103, "that hybrid with spin–orbit coupling": 6.105}, "structure_before_relaxing_A": {"symbols": ["O", "O", "O", "O", "O", "O", "O", "O", "O", "O", "O", "O", "In", "Al", "In", "Al", "Al", "Al", "Al", "Al"], "cell": [[12.283, 0.0, 0.0], [0.0, 3.035, 0.0], [-1.299988, 0.0, 5.623701]], "positions": [[1.883696, 0.0, 0.618607], [8.025196, 1.5175, 0.618607], [5.758271, 0.0, 1.445291], [11.899771, 1.5175, 1.445291], [9.589946, 0.0, 2.457557], [3.448446, 1.5175, 2.457557], [1.393066, 0.0, 3.166144], [7.534566, 1.5175, 3.166144], [5.224741, 0.0, 4.17841], [-0.916759, 1.5175, 4.17841], [9.099316, 0.0, 5.005094], [2.957816, 1.5175, 5.005094], [7.698584, 0.0, 1.765842], [1.557084, 1.5175, 1.765842], [3.284428, 0.0, 3.857859], [9.425928, 1.5175, 3.857859], [10.911032, 0.0, 1.152859], [4.769532, 1.5175, 1.152859], [0.07198, 0.0, 4.470842], [6.21348, 1.5175, 4.470842]]}, "structure_after_relaxing_A": {"symbols": ["O", "O", "O", "O", "O", "O", "O", "O", "O", "O", "O", "O", "In", "Al", "In", "Al", "Al", "Al", "Al", "Al"], "cell": [[12.283, 0.0, 0.0], [0.0, 3.035, 0.0], [-1.245511, 0.0, 5.660854]], "positions": [[1.686564, -0.0, 0.547674], [8.065881, 1.5175, 0.523594], [5.5726, -0.0, 1.446389], [11.870953, 1.5175, 1.430601], [9.796638, 0.0, 2.56557], [3.317585, 1.5175, 2.233616], [1.24085, -0.0, 3.095284], [7.719904, 1.5175, 3.427238], [5.464888, 0.0, 4.214465], [-0.833464, 1.5175, 4.230254], [9.350925, 0.0, 5.11318], [2.971608, 1.5175, 5.13726], [7.7164, 0.0, 1.879726], [1.423045, 1.5175, 1.678106], [3.321088, -0.0, 3.781128], [9.614444, 1.5175, 3.982748], [10.989992, 0.0, 1.194553], [4.70456, 1.5175, 1.128054], [0.047496, -0.0, 4.466301], [6.332928, 1.5175, 4.5328]]}}], "superlattice": {"thicknesses_A": {"β-Al₁.₅In₀.₅O₃": 14.2, "β-In₀.₂₅Ga₁.₇₅O₃": 14.4}, "atoms_held": [1, 4, 7, 10, 13, 16, 19, 21, 23, 25, 26, 28, 31, 34, 37, 39, 41, 44, 46, 48, 51, 53, 54, 56, 58, 60, 63, 66, 69, 72, 75, 78, 80, 82, 85, 88, 91, 93, 95, 98], "structure_before_relaxing_A": {"symbols": ["O", "O", "O", "O", "O", "O", "O", "O", "O", "O", "O", "O", "O", "O", "O", "O", "O", "O", "O", "O", "O", "O", "O", "O", "O", "O", "O", "O", "O", "O", "In", "In", "In", "Al", "Al", "Al", "In", "In", "Al", "Al", "Al", "Al", "Al", "Al", "Al", "Al", "Al", "Al", "Al", "Al", "O", "O", "O", "O", "O", "O", "O", "O", "O", "O", "O", "O", "O", "O", "O", "O", "O", "O", "O", "O", "O", "O", "O", "O", "O", "O", "O", "O", "O", "O", "In", "In", "Ga", "Ga", "Ga", "Ga", "Ga", "Ga", "Ga", "Ga", "Ga", "Ga", "Ga", "Ga", "Ga", "Ga", "Ga", "Ga", "Ga", "Ga"], "cell": [[12.283, 0.0, 0.0], [0.0, 3.035, 0.0], [5.80126, 0.0, 28.568412]], "positions": [[1.686564, 0.0, 0.547674], [12.724053, 0.0, 6.208528], [11.478542, 0.0, 11.869382], [8.065881, 1.5175, 0.523594], [6.82037, 1.5175, 6.184448], [5.574859, 1.5175, 11.845302], [5.5726, 0.0, 1.446389], [4.327089, 0.0, 7.107243], [3.081578, 0.0, 12.768097], [11.870953, 1.5175, 1.430601], [10.625442, 1.5175, 7.091455], [9.379931, 1.5175, 12.752309], [9.796638, 0.0, 2.56557], [8.551127, 0.0, 8.226424], [7.305616, 0.0, 13.887278], [3.317585, 1.5175, 2.233616], [2.072074, 1.5175, 7.89447], [13.109563, 1.5175, 13.555324], [1.24085, 0.0, 3.095284], [12.278339, 0.0, 8.756138], [7.719904, 1.5175, 3.427238], [6.474393, 1.5175, 9.088092], [5.464888, 0.0, 4.214465], [4.219377, 0.0, 9.875319], [11.449536, 1.5175, 4.230254], [10.204025, 1.5175, 9.891108], [9.350925, 0.0, 5.11318], [8.105414, 0.0, 10.774034], [2.971608, 1.5175, 5.13726], [14.009097, 1.5175, 10.798114], [7.7164, 0.0, 1.879726], [6.470889, 0.0, 7.54058], [5.225378, 0.0, 13.201434], [1.423045, 1.5175, 1.678106], [12.460534, 1.5175, 7.33896], [11.215023, 1.5175, 12.999814], [3.321088, 0.0, 3.781128], [2.075577, 0.0, 9.441982], [9.614444, 1.5175, 3.982748], [8.368933, 1.5175, 9.643602], [10.989992, 0.0, 1.194553], [9.744481, 0.0, 6.855407], [8.49897, 0.0, 12.516261], [4.70456, 1.5175, 1.128054], [3.459049, 1.5175, 6.788908], [14.496538, 1.5175, 12.449762], [12.330496, 0.0, 4.466301], [11.084985, 0.0, 10.127155], [6.332928, 1.5175, 4.5328], [5.087417, 1.5175, 10.193654], [10.411932, 0.0, 17.689137], [9.064747, 0.0, 23.455648], [4.312301, 1.5175, 17.526002], [15.248116, 1.5175, 23.292513], [14.068108, 0.0, 18.406755], [12.720923, 0.0, 24.173266], [8.131276, 1.5175, 18.525381], [6.784091, 1.5175, 24.291892], [5.900937, 0.0, 19.649246], [16.836752, 0.0, 25.415757], [11.877404, 1.5175, 19.543783], [10.530219, 1.5175, 25.310294], [11.191382, 0.0, 14.503156], [9.844197, 0.0, 20.269667], [8.497012, 0.0, 26.036178], [5.106213, 1.5175, 14.642585], [16.042028, 1.5175, 20.409096], [14.694843, 1.5175, 26.175607], [14.986374, 0.0, 15.500445], [13.639189, 0.0, 21.266956], [12.292004, 0.0, 27.033467], [8.958767, 1.5175, 15.620449], [7.611582, 1.5175, 21.38696], [6.264397, 1.5175, 27.153471], [6.722052, 0.0, 16.459561], [5.374867, 0.0, 22.226072], [16.310682, 0.0, 27.992583], [12.695493, 1.5175, 16.327932], [11.348308, 1.5175, 22.094443], [10.001123, 1.5175, 27.860954], [3.850609, 0.0, 18.870986], [14.786424, 0.0, 24.637497], [10.005432, 1.5175, 18.8676], [8.658247, 1.5175, 24.634111], [13.07434, 0.0, 15.166331], [11.727155, 0.0, 20.932842], [10.37997, 0.0, 26.699353], [7.053095, 1.5175, 15.303539], [5.70591, 1.5175, 21.07005], [16.641725, 1.5175, 26.836561], [7.141361, 0.0, 18.25212], [5.794176, 0.0, 24.018631], [13.078727, 1.5175, 18.12051], [11.731542, 1.5175, 23.887021], [9.943491, 0.0, 15.901632], [8.596306, 0.0, 21.668143], [7.249121, 0.0, 27.434654], [3.686299, 1.5175, 15.830669], [14.622114, 1.5175, 21.59718], [13.274929, 1.5175, 27.363691]]}, "structure_after_relaxing_A": {"symbols": ["O", "O", "O", "O", "O", "O", "O", "O", "O", "O", "O", "O", "O", "O", "O", "O", "O", "O", "O", "O", "O", "O", "O", "O", "O", "O", "O", "O", "O", "O", "In", "In", "In", "Al", "Al", "Al", "In", "In", "Al", "Al", "Al", "Al", "Al", "Al", "Al", "Al", "Al", "Al", "Al", "Al", "O", "O", "O", "O", "O", "O", "O", "O", "O", "O", "O", "O", "O", "O", "O", "O", "O", "O", "O", "O", "O", "O", "O", "O", "O", "O", "O", "O", "O", "O", "In", "In", "Ga", "Ga", "Ga", "Ga", "Ga", "Ga", "Ga", "Ga", "Ga", "Ga", "Ga", "Ga", "Ga", "Ga", "Ga", "Ga", "Ga", "Ga"], "cell": [[12.283, 0.0, 0.0], [0.0, 3.035, 0.0], [5.80126, 0.0, 28.568412]], "positions": [[1.752088, 0.0, 0.637223], [12.724053, 0.0, 6.208528], [11.510338, 0.0, 11.882798], [8.034442, 1.5175, 0.496972], [6.82037, 1.5175, 6.184448], [5.597887, 1.5175, 11.823746], [5.534842, 0.0, 1.3682], [4.327089, 0.0, 7.107243], [3.052153, 0.0, 12.74161], [11.887168, 1.5175, 1.42367], [10.625442, 1.5175, 7.091455], [9.4136, 1.5175, 12.799315], [9.782728, 0.0, 2.560274], [8.551127, 0.0, 8.226424], [7.278065, 0.0, 13.850703], [3.339992, 1.5175, 2.227097], [2.072074, 1.5175, 7.89447], [13.123323, 1.5175, 13.682383], [1.251993, 0.0, 3.114469], [12.278339, 0.0, 8.756138], [7.710869, 1.5175, 3.410119], [6.474393, 1.5175, 9.088092], [5.476989, 0.0, 4.200512], [4.219377, 0.0, 9.875319], [11.44833, 1.5175, 4.216091], [10.204025, 1.5175, 9.891108], [9.350925, 0.0, 5.11318], [8.129296, 0.0, 10.783116], [2.971608, 1.5175, 5.13726], [13.986054, 1.5175, 10.810191], [7.682363, 0.0, 1.855289], [6.470889, 0.0, 7.54058], [5.177705, 0.0, 13.157854], [1.435755, 1.5175, 1.736632], [12.460534, 1.5175, 7.33896], [11.269922, 1.5175, 13.029724], [3.350997, 0.0, 3.776816], [2.075577, 0.0, 9.441982], [9.604556, 1.5175, 3.976656], [8.368933, 1.5175, 9.643602], [10.98913, 0.0, 1.211525], [9.744481, 0.0, 6.855407], [8.52592, 0.0, 12.525745], [4.669077, 1.5175, 1.026464], [3.459049, 1.5175, 6.788908], [14.449353, 1.5175, 12.487993], [12.330496, 0.0, 4.466301], [11.092923, 0.0, 10.137878], [6.332928, 1.5175, 4.5328], [5.08313, 1.5175, 10.188457], [10.418968, 0.0, 17.68406], [9.064747, 0.0, 23.455648], [4.287238, 1.5175, 17.520012], [15.248116, 1.5175, 23.292513], [14.068108, 0.0, 18.406755], [12.72424, 0.0, 24.178258], [8.131276, 1.5175, 18.525381], [6.790268, 1.5175, 24.283904], [5.900937, 0.0, 19.649246], [16.828001, 0.0, 25.417694], [11.877404, 1.5175, 19.543783], [10.52674, 1.5175, 25.309472], [11.14389, 0.0, 14.419586], [9.844197, 0.0, 20.269667], [8.50443, 0.0, 26.051864], [5.086569, 1.5175, 14.677293], [16.042028, 1.5175, 20.409096], [14.700652, 1.5175, 26.194206], [14.925392, 0.0, 15.495687], [13.639189, 0.0, 21.266956], [12.291655, 0.0, 27.013579], [8.966942, 1.5175, 15.640302], [7.611582, 1.5175, 21.38696], [6.243984, 1.5175, 27.08715], [6.73105, 0.0, 16.448293], [5.374867, 0.0, 22.226072], [16.338527, 0.0, 28.056597], [12.653751, 1.5175, 16.297558], [11.348308, 1.5175, 22.094443], [10.068426, 1.5175, 27.891688], [3.850609, 0.0, 18.870986], [14.795243, 0.0, 24.638824], [10.005432, 1.5175, 18.8676], [8.660249, 1.5175, 24.629201], [13.001428, 0.0, 15.110037], [11.727155, 0.0, 20.932842], [10.377887, 0.0, 26.699454], [7.073587, 1.5175, 15.288997], [5.70591, 1.5175, 21.07005], [16.621379, 1.5175, 26.86863], [7.143745, 0.0, 18.242318], [5.794176, 0.0, 24.018631], [13.070072, 1.5175, 18.098514], [11.731542, 1.5175, 23.887021], [9.958784, 0.0, 15.885555], [8.596306, 0.0, 21.668143], [7.206886, 0.0, 27.403152], [3.637041, 1.5175, 15.83661], [14.622114, 1.5175, 21.59718], [13.261969, 1.5175, 27.351441]]}}, "run_times": ["r²SCAN relaxation of a strained layer in the DFT code, 2 runs (20 atoms): 17 to 108 s each on 16 vCPUs (AMD EPYC, Intel Xeon).", "r²SCAN bands and permittivity of a strained layer in the DFT code, 2 runs (20 atoms): 182 to 291 s each on 16 vCPUs (AMD EPYC).", "r²SCAN, HSE06, dielectric-dependent hybrid and spin–orbit levels of a strained layer in the DFT code, 2 runs (20 atoms): 105 to 166 s each on 16 vCPUs (Intel Xeon).", "r²SCAN relaxation of the superlattice (100 atoms): 287 s on 16 vCPUs (AMD EPYC)."]}